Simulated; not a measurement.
{"title": "The resistivity that dilute P adds to VSi2", "method": "Plane-wave PAW DFT in our DFT code, at 570 eV with a Fermi–Dirac smearing of 0.1 eV. In a small cell of 72 sites, r²SCAN relaxed each defect from one or more shaken starts with no symmetry, and the lowest end was searched for lower electronic and magnetic states in each functional but LAK, which is run without spin, and only where r²SCAN finds no moment. A moment that gains under 0.01 eV is dropped. That form, and up to two within 0.2 eV of it, were then relaxed with their symmetry held in a large cell of 243 sites at the crystal's own lattice, which chose between them. The resistivity is that of a lone defect in the infinite metal, to all orders in the large cell's self-consistent potential (on 4×4×4 k-points), and is averaged over its equivalent sites and orientations. One at.% is one defect for each 100 of the crystal's atoms. At the V site, a separate search in that small cell began with the guest in holes beside the empty site, or in the place of an unlike neighbour that had moved onto it. A few of its lowest new ends were further starts, and were ranked in the large cell too. One is taken if it's lower by about 0.02 eV or more. At the V site, a lower form of another sort, with the guest well off that site or a host atom off its own, is given separately, as a pair. Its gain is from the final runs, while the energies of the next lowest ends are the relaxations', so the two can differ. PBEsol, RPBE and LAK take the same structure, scaled to their own volume of the crystal. It's the cold, dilute limit, with no phonons, clusters or Kondo effect, and with no spin–orbit coupling unless that is named.", "our tests": "In our r²SCAN tests on about ten symmetric defects in six good metals, a denser mesh or a smearing of 0.04 eV changed the resistivity by at most 2%, and a cell of half the size by at most 4% (or 5% for one very weak scatterer). On 28 impurities' places, about twice as many fresh starts of the same kinds found nothing lower by more than about 0.01 eV, but other kinds of start often did. The functionals' spread is no bound on the error. Every guest between the sites also had a separate search, which began with it in a host atom's place. That found a lower form for about one in twelve, all in compounds, and their records give that form or tell of it. About half of all the guests between the sites also had a wider search in VASP, which led to a form lower than ours for about 4% of them, so some of the rest probably have one too. Where H, B, C, N, O, F, P, S, Cl or Ar stands for a host atom, it was also searched from farther off that site. That found a lower form or pair at about one site in five, as their records say. Other guests had that search only in a few roomy hosts. About 600 of the searched sites also had a wider search in VASP, which led to a still lower form or pair at about 4% of them, so some of the rest probably have one too.", "lab check": "This method passed its lab check on elemental metals. The main method differed from the measured residual resistivities of 67 solutes and vacancies, in 12 elemental metals, by 30% on average, where our limit for passing is 35%. The 6 vacancies were off by a factor of 1.6 on average (5 too high), and the 12 solutes in cobalt by a factor of 1.6 on average (11 too low). The worst was a magnetic solute, too low by a factor of 4.9 in r²SCAN, but within a quarter in three other functionals. The main method differed from 6 less certain values, among them Ru's only two, by a factor of 2.3 on average. We found no measurement for Rh, Ir or a compound.", "host": {"formula": "VSi2", "structure": "C40", "space group": "P6_222 (180)", "a, b and c in r²SCAN, Å": [4.529, 4.529, 6.33]}, "defects": [{"defect": "P between the sites", "the added resistivity in the dilute limit, in µΩ·cm per at.%, as a mean over directions": {"r²SCAN": 74.6, "PBEsol": 68.5, "RPBE": 70.6, "LAK": 76.6}, "the methods' range, as % of their mean": 11, "that resistivity along each axis, in r²SCAN": {"a": 95.0, "c": 34.0}, "that resistivity from the small cell, in r²SCAN": {"relaxed": 72.5}, "the relaxed defect, in r²SCAN": {"nearest atoms' distances from it, Å (and those of their sites in the perfect crystal)": ["4 Si at 2.16 (1.66)", "4 V at 2.48 (2.50)"], "largest move of a host atom, Å": 0.54, "swelling of the crystal at a fixed number of sites, Å³, from the stress": 18.5, "Bader charge, e": -2.48, "host atoms' median Bader charges, e": {"V": 0.87, "Si": -0.44}}, "search": {"starts": 6, "of which ended in this form": 2, "next lowest ends, in r²SCAN": [{"eV higher, in the small cell": 0.53, "nearest atoms": {"Si": 3, "V": 4}, "shortest distance, Å": 2.12}, {"eV higher, in the small cell": 1.01, "nearest atoms": {"Si": 4, "V": 4}, "shortest distance, Å": 2.14}]}, "doubts": ["Some of these results are doubtful; see the notes after them."], "notes_on_the_results": {"doubts": ["Defects add very much in this crystal, as they do in semimetals. The value is only the slope at vanishing concentration, with the pure, cold crystal's Fermi level. A whole at.% would shift and blur the bands, and may add far less, as it may at room temperature."]}}, {"defect": "P bound to a vacancy on the V site", "the added resistivity in the dilute limit, in µΩ·cm per at.%, as a mean over directions": {"r²SCAN": 72.4, "PBEsol": 65.9, "RPBE": 68.3, "LAK": 77.2}, "the methods' range, as % of their mean": 16, "that resistivity along each axis, in r²SCAN": {"a": 92.2, "c": 32.9}, "that resistivity from the small cell, in r²SCAN": {"relaxed": 69.0, "with the host's atoms left on their sites": 63.9}, "the relaxed defect, in r²SCAN": {"nearest atoms' distances from it, Å (and those of their sites in the perfect crystal)": ["1 Si at 2.26 (1.91)", "2 Si at 2.46 (2.41)", "2 Si at 2.47 (2.33)", "2 V at 2.62 (2.69)", "2 Si at 2.76 (2.77)"], "largest move of a host atom, Å": 0.35, "distance from the site's middle, Å": 0.73, "swelling of the crystal at a fixed number of sites, Å³, from the stress": 6.2, "Bader charge, e": -1.21, "host atoms' median Bader charges, e": {"V": 0.88, "Si": -0.44}}, "search": {"starts": 2, "of which ended in this form": 2}, "doubts": ["Some of these results are doubtful; see the notes after them."], "notes_on_the_results": {"doubts": ["Defects add very much in this crystal, as they do in semimetals. The value is only the slope at vanishing concentration, with the pure, cold crystal's Fermi level. A whole at.% would shift and blur the bands, and may add far less, as it may at room temperature.", "In r²SCAN it's only metastable, since the same atoms are 0.32 eV lower as a pair: P on one of Si's sites, near Si on the V site."]}}, {"defect": "P on the Si site", "the added resistivity in the dilute limit, in µΩ·cm per at.%, as a mean over directions": {"r²SCAN": 6.81, "PBEsol": 6.1, "RPBE": 6.2, "LAK": 6.73}, "the methods' range, as % of their mean": 11, "that resistivity along each axis, in r²SCAN": {"a": 8.3, "c": 3.84}, "that resistivity from the small cell, in r²SCAN": {"relaxed": 6.3, "with the host's atoms left on their sites": 5.56}, "the relaxed defect, in r²SCAN": {"nearest atoms' distances from it, Å (and those of their sites in the perfect crystal)": ["2 V at 2.44 (2.50)", "2 Si at 2.48 (2.46)", "1 Si at 2.55 (2.52)", "2 V at 2.55 (2.58)", "1 V at 2.64 (2.68)", "2 Si at 2.71 (2.66)", "2 Si at 3.05 (3.04)"], "largest move of a host atom, Å": 0.06, "swelling of the crystal at a fixed number of sites, Å³, from the stress": -1.2, "Bader charge, e": -1.11, "host atoms' median Bader charges, e": {"V": 0.88, "Si": -0.44}}, "search": {"starts": 2, "of which ended in this form": 2}, "doubts": ["Some of these results are doubtful; see the notes after them."], "notes_on_the_results": {"doubts": ["Defects add very much in this crystal, as they do in semimetals. The value is only the slope at vanishing concentration, with the pure, cold crystal's Fermi level. A whole at.% would shift and blur the bands, and may add far less, as it may at room temperature."]}}], "lower pairs": [{"defect": "P on one of Si's sites, near Si on the V site", "the added resistivity in the dilute limit, in µΩ·cm per at.%, as a mean over directions": {"r²SCAN": 66.0, "PBEsol": 61.3, "RPBE": 63.1, "LAK": 69.3}, "the methods' range, as % of their mean": 12, "its energy less that of P bound to a vacancy on the V site, which has the same atoms, eV": {"r²SCAN": -0.32, "PBEsol": -0.32, "RPBE": -0.21}, "that resistivity along each axis, in r²SCAN": {"a": 81.7, "c": 34.7}, "that resistivity from the small cell, in r²SCAN": {"relaxed": 63.9}, "the relaxed defect, in r²SCAN": {"nearest atoms' distances from it, Å (and those of their sites in the perfect crystal)": ["2 Si at 2.46 (2.44)", "1 Si at 2.47 (2.44)", "2 V at 2.49 (2.52)", "2 V at 2.52 (2.55)", "2 Si at 2.71 (2.71)", "2 Si at 3.01 (2.99)"], "largest move of a host atom, Å": 3.08, "distance from the site's middle, Å": 2.76, "its distance from the nearest site, which is Si's, Å": 0.11, "host atoms that moved over 1 Å": ["Si by 3.08 Å, to 0.44 Å from the nearest site, which is V's"], "swelling of the crystal at a fixed number of sites, Å³, from the stress": 2.7, "Bader charge, e": -1.08, "host atoms' median Bader charges, e": {"V": 0.88, "Si": -0.44}}, "search": {"starts": 5, "of which ended in this form": 1, "next lowest ends, in r²SCAN": [{"eV higher, in the large cell": 0.04, "nearest atoms": {"V": 4, "Si": 6}, "shortest distance, Å": 2.39}, {"eV higher, in the large cell": 0.18, "nearest atoms": {"V": 4, "Si": 6}, "shortest distance, Å": 2.4}, {"eV higher, in the large cell": 0.33, "nearest atoms": {"Si": 7, "V": 2}, "shortest distance, Å": 2.26}]}, "doubts": ["Some of these results are doubtful; see the notes after them."], "notes_on_the_results": {"doubts": ["Defects add very much in this crystal, as they do in semimetals. The value is only the slope at vanishing concentration, with the pure, cold crystal's Fermi level. A whole at.% would shift and blur the bands, and may add far less, as it may at room temperature."]}}], "where it sits": {"about": "Each place's energy over the lowest one's, in eV, with any host atom that it replaces returned to the crystal. Vibrations are left out, and this doesn't say how much dissolves. Those of the lower pairs that have a displaced host atom are left out of all this, and can be the lowest near a bound. The energies depend on the host's chemical potentials, and are given at the two outer bounds, where one of its own point defects costs nothing. A compound that forms a second phase first can stop an eV or more short of either. A functional is left out if those defects lack it, or if in it they would form by themselves. A place that is lowest at both bounds is lowest at any composition, and otherwise these don't settle it.", "at the bound that is rich in V": {"between the sites": {"r²SCAN": 4.87, "PBEsol": 5.03, "RPBE": 4.68}, "bound to a vacancy on the V site": {"r²SCAN": 5.81, "PBEsol": 5.64, "RPBE": 5.28}, "on the Si site": {"r²SCAN": 0.0, "PBEsol": 0.0, "RPBE": 0.0}}, "at the bound that is rich in Si": {"between the sites": {"r²SCAN": 3.12, "PBEsol": 3.26, "RPBE": 3.06}, "bound to a vacancy on the V site": {"r²SCAN": 0.54, "PBEsol": 0.32, "RPBE": 0.42}, "on the Si site": {"r²SCAN": 0.0, "PBEsol": 0.0, "RPBE": 0.0}}, "halfway between those": {"between the sites": {"r²SCAN": 3.99, "PBEsol": 4.14, "RPBE": 3.87}, "bound to a vacancy on the V site": {"r²SCAN": 3.17, "PBEsol": 2.98, "RPBE": 2.85}, "on the Si site": {"r²SCAN": 0.0, "PBEsol": 0.0, "RPBE": 0.0}}}, "series": ["The resistivity of P between the sites in conductors for wiring (those whose own defects typically add over 60 µΩ·cm per at.%)", "The resistivity of foreign atoms between the sites of VSi2", "The resistivity of P in place of an atom in conductors for wiring (those whose own defects typically add over 60 µΩ·cm per at.%)", "The resistivity of foreign atoms on the V site of VSi2", "The resistivity of foreign atoms on the Si site of VSi2", "The resistivity of P paired with a vacancy or a displaced atom in conductors for wiring (those whose own defects typically add over 60 µΩ·cm per at.%)"], "structures, in r²SCAN": {"crystal": {"primitive vectors, Å": [[4.5288, 0.0, 0.0], [-2.2644, 3.9221, 0.0], [0.0, 0.0, 6.3297]], "atoms, Å": ["V -1.1322 1.961 1.0549", "V 1.1322 1.961 5.2747", "V 2.2644 0 3.1648", "Si 2.2644 2.6445 3.1648", "Si -1.158 3.2833 5.2747", "Si 1.158 3.2833 1.0549", "Si 0 1.2775 3.1648", "Si 3.4224 0.6388 5.2747", "Si 1.1064 0.6388 1.0549"], "supercell, in primitive vectors": [[3, 0, 0], [0, 3, 0], [0, 0, 3]]}, "P between the sites": {"place in the crystal, Å": [0.0, 0.0, 0.0], "nearest atoms, from there": ["P 0 0 0", "Si 1.346 1.016 1.351", "Si 1.346 -1.016 -1.351", "Si -1.346 1.016 -1.351", "Si -1.346 -1.016 1.351", "V -1.092 1.965 1.058", "V 1.092 1.965 -1.058", "V 1.092 -1.965 1.058", "V -1.092 -1.965 -1.058", "Si -0.052 1.293 3.246", "Si 0.052 1.293 -3.246", "Si 0.052 -1.293 3.246", "Si -0.052 -1.293 -3.246", "Si 3.424 0.639 -1.062", "Si 3.424 -0.639 1.062", "Si -3.424 0.639 1.062", "Si -3.424 -0.639 -1.062", "Si 1.168 3.398 1.041", "Si -1.168 3.398 -1.041", "Si -1.168 -3.398 1.041", "Si 1.168 -3.398 -1.041", "V 2.284 -0.022 3.224", "V 2.284 0.022 -3.224", "V -2.284 0.022 3.224", "V -2.284 -0.022 -3.224"]}, "P bound to a vacancy on the V site": {"place in the crystal, Å": [-1.132, 1.961, 1.055], "nearest atoms, from there": ["P 0.632 0.365 0", "Si -1.134 0.569 2.11", "Si -0.074 -1.266 -2.11", "Si 1.097 -0.714 2.159", "Si -0.07 1.307 -2.159", "Si -2.275 -1.313 0", "Si -2.304 1.289 -0.03", "Si -0.035 -2.64 0.03", "Si 2.397 -1.368 -0.011", "Si 0.013 2.76 0.011", "Si 2.59 1.495 0", "V 2.233 0.052 -2.046", "V 1.161 1.908 2.046", "V -1.143 -1.981 2.149", "V -2.287 0 -2.149", "Si -1.12 3.193 2.117", "Si 2.205 -2.566 -2.117", "Si -2.254 2.606 -2.115", "Si 1.13 -3.255 2.115", "Si -3.398 -0.703 2.111", "Si -2.308 -2.591 -2.111", "Si 3.436 0.658 2.135", "Si 2.287 2.647 -2.135", "Si -0.023 1.312 4.206", "Si 1.125 -0.676 -4.206", "V -3.381 1.938 2.104", "V -0.012 -3.897 -2.104"]}, "P on the Si site": {"place in the crystal, Å": [2.264, 2.645, 3.165], "nearest atoms, from there": ["P 0 0.034 0", "V -1.113 -0.675 2.057", "V 1.113 -0.675 -2.057", "Si -1.114 0.643 -2.128", "Si 1.114 0.643 2.128", "V -2.239 1.261 0.003", "V 2.239 1.261 -0.003", "Si 0 2.581 0", "V 0 -2.608 0", "Si -2.298 -1.393 -0.011", "Si 2.298 -1.393 0.011", "Si -1.108 1.932 2.12", "Si 1.108 1.932 -2.12", "Si 1.172 -2.019 2.118", "Si -1.172 -2.019 -2.118", "V -1.134 3.233 -2.106", "V 1.134 3.233 2.106", "V -3.395 -0.682 -2.111", "V 3.395 -0.682 2.111", "Si -3.42 0.64 2.104", "Si 3.42 0.64 -2.104", "Si -1.155 -3.284 2.103", "Si 1.155 -3.284 -2.103", "Si -1.107 0.632 4.212", "Si 1.107 0.632 -4.212", "V -1.134 -0.684 -4.218", "V 1.134 -0.684 4.218"]}, "P on one of Si's sites, near Si on the V site": {"place of the site that lost its atom, Å": [-1.132, 1.961, 1.055], "nearest atoms, from there": ["Si -0.377 -0.218 0", "Si 1.118 -0.615 2.135", "Si 0.026 1.276 -2.135", "Si -1.136 0.698 2.171", "Si 0.036 -1.333 -2.171", "Si 2.25 -1.326 -0.018", "Si -0.024 2.612 0.018", "Si -2.362 1.343 -0.012", "Si -0.018 -2.717 0.012", "P 2.389 1.38 0", "Si -2.492 -1.439 0", "V -1.157 -1.915 2.073", "V -2.236 -0.044 -2.073", "V 2.279 0.037 -2.089", "V 1.171 1.955 2.089", "Si -2.227 2.572 -2.119", "Si 1.114 -3.214 2.119", "Si -1.121 3.249 2.118", "Si 2.253 -2.596 -2.118", "Si 3.412 0.695 2.133", "Si 2.308 2.607 -2.133", "Si -3.424 -0.67 2.129", "Si -2.292 -2.63 -2.129", "V 3.373 -1.932 2.098", "V 0.013 3.887 -2.098", "Si 0.015 -1.319 4.223", "Si -1.135 0.673 -4.223", "V 4.519 0.025 -0.002", "V 2.281 3.901 0.002", "Si 4.527 1.332 -2.123", "Si 3.417 3.255 2.123", "Si 4.525 2.613 0"]}}, "run_times": ["r²SCAN relaxation of the perfect crystal in our DFT code (9 atoms): 11 s on 8 vCPUs (AMD EPYC).", "r²SCAN relaxations from several starts, without symmetry, in our DFT code, 6 runs (72 to 73 atoms): 367 to 1,437 s each on 16 vCPUs (AMD EPYC, Intel Xeon 6975P-C).", "r²SCAN search for lower electronic states in our DFT code, 4 runs (72 to 73 atoms): 325 to 670 s each on 16 vCPUs (AMD EPYC, Intel Xeon, Intel Xeon 6975P-C).", "PBEsol stresses of the perfect crystal, for its volume, in our DFT code (9 atoms): 23 s on 8 vCPUs (AMD EPYC).", "PBEsol search for lower electronic states in our DFT code, 4 runs (72 to 73 atoms): 112 to 286 s each on 16 vCPUs (AMD EPYC, Intel Xeon, Intel Xeon 6975P-C).", "RPBE stresses of the perfect crystal, for its volume, in our DFT code (9 atoms): 23 s on 8 vCPUs (AMD EPYC).", "RPBE search for lower electronic states in our DFT code, 4 runs (72 to 73 atoms): 238 to 627 s each on 16 vCPUs (AMD EPYC 9755, Intel Xeon, Intel Xeon 6975P-C).", "r²SCAN relaxation in our DFT code, 4 runs (243 to 244 atoms): 402 to 815 s each on 16 vCPUs (AMD EPYC, Intel Xeon, Intel Xeon 6975P-C).", "r²SCAN residual resistivity in our DFT code, 7 runs (72 to 244 atoms): 130 to 1,283 s each on 16 vCPUs (AMD EPYC, Intel Xeon, Intel Xeon 6975P-C).", "PBEsol residual resistivity in our DFT code, in which at least one calculation stopped for want of memory, 4 runs: 121 to 720 s each on 16 vCPUs (AMD EPYC, Intel Xeon, Intel Xeon 6975P-C).", "PBEsol residual resistivity in our DFT code, 4 runs (243 to 244 atoms): 32 to 47 s each on one H100.", "RPBE residual resistivity in our DFT code, in which at least one calculation stopped for want of memory, 4 runs: 88 to 966 s each on 16 vCPUs (AMD EPYC, Intel Xeon 6975P-C).", "RPBE residual resistivity in our DFT code, 4 runs (243 to 244 atoms): 42 to 47 s each on one H100.", "LAK stresses of the perfect crystal, for its volume, in our DFT code (9 atoms): 27 s on 8 vCPUs (AMD EPYC).", "LAK residual resistivity in our DFT code, in which at least one calculation stopped for want of memory, 4 runs: 83 to 133 s each on 16 vCPUs (AMD EPYC, Intel Xeon 6975P-C).", "LAK residual resistivity in our DFT code, 4 runs (243 to 244 atoms): 49 to 57 s each on one H100.", "r²SCAN single point on the perfect supercell in our DFT code, 2 runs (72 to 243 atoms): 14 to 76 s each on 16 vCPUs (AMD EPYC).", "PBEsol single point on the perfect supercell in our DFT code (243 atoms): 58 s on 16 vCPUs (AMD EPYC).", "RPBE single point on the perfect supercell in our DFT code (243 atoms): 62 s on 16 vCPUs (AMD EPYC).", "r²SCAN stresses of the perfect crystal, for its volume, in our DFT code (9 atoms): 35 s on 8 vCPUs (AMD EPYC).", "r²SCAN residual resistivity in our DFT code, in which at least one calculation stopped for want of memory, 3 runs: 100 to 333 s each on 16 vCPUs (AMD EPYC, Intel Xeon).", "r²SCAN residual resistivity in our DFT code, 3 runs (243 atoms): 45 to 52 s each on one H100.", "r²SCAN relaxation in our DFT code, in which at least one calculation stopped for want of memory, 2 runs: 620 to 715 s each on 16 vCPUs (Intel Xeon).", "r²SCAN relaxation in our DFT code, 2 runs (243 atoms): 30 to 31 s each on one H100."]}